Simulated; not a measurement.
{"material": "amorphous AlN", "defect": "interstitial Cl", "method": "These results are calculated by density functional theory, in the hybrid HSE06 unless a key names another functional. The film is modelled by 6 periodic cells, with no surface, which were chosen from 12 for a low energy and a wide gap. First the learned potential PET-MAD-S 1.6 quenched them from the melt at about 100 K/ps, with springs to keep hot anions from pairing. r²SCAN then aged each by keeping whichever of over 100 local disturbances lowered it, and r²SCAN+rVV10 relaxed it to zero stress. Plain r²SCAN then relaxed its atoms once more. Each site is a random hollow of a cell. The film only relaxes about the defect, and isn't melted or annealed with it, so an impurity that was there during growth may be bonded otherwise. The search can move the defect by a bond or more, and to another place at each charge. Our plane-wave PAW DFT code relaxed each charge at fixed volume and spin, first in r²SCAN (500 eV) from distorted starts and from the neighbouring charges' structures, and then in HSE06 (450 eV) from the best of those, at the k-point (¼, ¼, ¼), with Γ too for the band edges. Spin–orbit coupling and zero-point motion are left out. Charged cells have Kumagai and Oba's correction, and vertical levels that of Gake et al., both in our own code, with the film's dielectric constants from perturbation theory in r²SCAN, at Γ in one to three of its cells.", "known_error": "In our tests, mostly on vacancies, H and main-group guests in oxides and nitrides, a site's thermodynamic level in HSE06 moved by 0.05 eV in VASP at the same structures (root mean square), by 0.2 in a cell four times as large, and by 0.2 with 60% more starts, which moved a mean of six sites by 0.1. Most hardly moved, and a few by 1 eV or more. Those starts moved HSE06's vertical levels by 0.4 eV, and formation energies in both HSE06 and r²SCAN by 0.2, apart from two sites in Si₃N₄. Where we compared them, HSE06's gaps of such cells lay from about 1.5 eV under measured ones (SiO₂ and AlN) to about 1 over (Nb₂O₅), so whether a level near an edge is in a real film's gap isn't settled.", "check_against_measurements": "We found no measured level of an identified defect in an amorphous nitride. In HSE06, eleven vertical levels in amorphous oxides were 0.9 eV from measured absorption, photoemission and detrapping energies (root mean square), which misses our bar of 0.6, though an absorption also has the attraction that these leave out. The error in a change was 1.2 eV, against 2.1 for predicting none. HSE06's thermodynamic levels in two silicate glasses failed against redox potentials in melts: under 80% of pairs were in order, and changes were worse than predicting none. A melt compensates each charge and these cells don't, and the errors follow the defect's charge, by about 1 eV for each unit.", "warnings": [], "definitions": "A level is the Fermi level at which two relaxed charges are equal in energy, whatever barrier lies between them. A vertical level keeps the atoms of its first charge, and has no attraction between electron and hole. Each method's edges are its own highest filled and lowest empty levels of the same cell with nothing added. They can be tail states, and they and the film's own traps can lie on the miscoordinated atoms that a fast quench leaves. U is the level at which a charge gains an electron less that at which it loses one. It is given only at sites where every carrier is on or beside the defect, so its mean needn't be the difference of the mean levels. A carrier counts as spread if under about half of it lies in a sphere of 15 atoms' volume. So small a cell can't hold a shallow, hydrogen-like state. A state with no unpaired electron is spin-restricted. Each method has its own state of each charge, which is the lowest that it found, except that one with a spread carrier has to be 0.7 eV lower to count, and one with a carrier trapped elsewhere 0.5 eV. Charges that weren't tried can be lower, as the film itself can trap further carriers. A bond is any contact within 0.45 Å of the covalent radii's sum that no third atom bridges at over 80°. Formation energies have the Fermi level at the method's own valence edge, and exchange atoms with Cl₂ molecules. They leave out what the glass itself gained, where undoing the defect shows a gain. An atom's spin or share is that in its Voronoi cell.", "charges_tried": ["+1", "0", "−1"], "site": "2 of 6", "place_angstrom": [7.96, 5.76, 6.0], "the_host_cells_atoms_by_number_of_bonds_in_r2scan": {"Al": {"4": 53, "5": 1}, "N": {"3": 3, "4": 47, "5": 4}}, "structure_before_relaxing_made_from_the_r2scan_host": {"lattice_angstrom": [[10.742, 0.172, 0.075], [0.171, 10.471, 0.019], [0.075, 0.019, 10.5]], "positions_angstrom": {"Al1": [9.69, 9.72, 7.01], "Al2": [7.96, 9.55, 8.85], "Al3": [1.44, 8.72, 1.85], "Al4": [10.16, 3.33, 4.6], "Al5": [1.28, 1.57, 2.38], "Al6": [2.78, 4.2, 3.59], "Al7": [6.83, 9.28, 5.99], "Al8": [10.4, 0.65, 5.07], "Al9": [3.72, 4.51, 6.25], "Al10": [6.94, 7.58, 0.32], "Al11": [4.84, 2.05, 5.24], "Al12": [8.0, 5.12, 9.97], "Al13": [9.15, 7.67, 5.15], "Al14": [3.3, 7.26, 6.69], "Al15": [6.4, 3.87, 7.47], "Al16": [8.23, 5.8, 2.76], "Al17": [6.17, 9.57, 2.76], "Al18": [10.28, 2.61, 10.4], "Al19": [5.05, 0.64, 0.09], "Al20": [1.23, 2.84, 7.43], "Al21": [0.98, 8.17, 5.29], "Al22": [10.29, 7.04, 7.98], "Al23": [7.89, 0.33, 0.85], "Al24": [9.66, 4.16, 7.92], "Al25": [7.35, 6.65, 7.87], "Al26": [6.03, 6.6, 5.17], "Al27": [0.75, 3.98, 2.06], "Al28": [9.0, 8.18, 1.91], "Al29": [2.38, 1.64, 5.2], "Al30": [8.74, 3.0, 1.98], "Al31": [2.7, 0.1, 10.37], "Al32": [10.61, 9.78, 9.91], "Al33": [7.98, 2.14, 9.49], "Al34": [5.94, 2.25, 2.35], "Al35": [1.61, 10.34, 7.5], "Al36": [5.25, 5.43, 2.08], "Al37": [3.67, 3.27, 0.72], "Al38": [10.5, 6.81, 0.25], "Al39": [5.08, 8.67, 8.66], "Al40": [6.81, 4.18, 4.36], "Al41": [0.39, 6.34, 3.15], "Al42": [6.09, 0.75, 7.74], "Al43": [3.8, 10.45, 2.84], "Al44": [4.26, 8.19, 0.99], "Al45": [1.86, 4.78, 9.13], "Al46": [0.87, 5.23, 5.67], "Al47": [8.82, 1.64, 6.78], "Al48": [7.56, 1.15, 4.05], "Al49": [3.49, 7.35, 3.75], "Al50": [4.03, 9.53, 5.79], "Al51": [2.53, 5.95, 1.22], "Al52": [3.65, 2.29, 8.17], "Al53": [4.74, 5.85, 9.6], "Al54": [2.29, 7.85, 9.4], "N55": [0.79, 4.61, 3.87], "N56": [3.53, 5.72, 2.81], "N57": [0.39, 3.41, 9.02], "N58": [9.34, 7.14, 3.39], "N59": [7.48, 7.48, 6.11], "N60": [5.32, 9.75, 7.14], "N61": [4.55, 7.74, 5.32], "N62": [1.57, 7.81, 3.53], "N63": [0.93, 6.51, 9.1], "N64": [2.83, 3.93, 7.79], "N65": [2.39, 3.09, 2.1], "N66": [3.68, 1.76, 9.99], "N67": [10.7, 3.88, 6.39], "N68": [8.13, 2.98, 7.82], "N69": [7.93, 10.48, 7.16], "N70": [1.64, 9.71, 9.27], "N71": [3.88, 7.24, 8.48], "N72": [10.51, 8.65, 0.97], "N73": [5.34, 3.69, 1.46], "N74": [2.52, 7.71, 0.72], "N75": [2.37, 1.4, 7.1], "N76": [3.26, 4.91, 10.36], "N77": [5.11, 0.66, 1.93], "N78": [10.51, 0.79, 7.04], "N79": [9.68, 8.77, 8.57], "N80": [5.3, 2.29, 7.2], "N81": [2.29, 8.91, 6.43], "N82": [6.5, 5.85, 3.45], "N83": [7.02, 9.94, 4.32], "N84": [5.84, 4.86, 5.97], "N85": [10.11, 9.33, 5.25], "N86": [6.37, 5.2, 8.84], "N87": [0.86, 1.57, 4.19], "N88": [4.47, 8.69, 2.73], "N89": [8.46, 3.47, 0.13], "N90": [6.22, 2.47, 4.19], "N91": [2.58, 5.88, 5.79], "N92": [8.96, 5.8, 8.41], "N93": [6.87, 8.1, 9.02], "N94": [9.37, 0.86, 10.11], "N95": [3.4, 3.2, 4.99], "N96": [10.62, 6.93, 6.13], "N97": [10.56, 2.64, 1.69], "N98": [3.75, 0.51, 4.64], "N99": [8.46, 6.46, 0.81], "N100": [8.97, 1.82, 4.99], "N101": [5.36, 6.72, 0.66], "N102": [0.66, 5.66, 1.41], "N103": [6.74, 0.72, 9.64], "N104": [7.73, 1.5, 2.19], "N105": [7.48, 9.09, 1.38], "N106": [2.2, 10.48, 1.74], "N107": [8.65, 4.13, 3.47], "N108": [4.48, 9.54, 10.19], "Cl109": [7.96, 5.76, 6.0]}}, "gap_in_hse06_ev": 3.49, "gap_in_r2scan_ev": 2.74, "levels": [{"charges": "+1/0", "above_valence_edge_in_hse06_ev": 0.99, "below_conduction_edge_in_hse06_ev": 2.5, "above_valence_edge_in_r2scan_ev": 0.23, "notes_on_hse06": ["Here a carrier lies mainly on the film's atoms beyond the defect's first neighbours at charge +1 and 0, in a trap that the film has anyway or that the defect made."]}, {"charges": "0/−1", "above_valence_edge_in_hse06_ev": 0.85, "below_conduction_edge_in_hse06_ev": 2.64, "above_valence_edge_in_r2scan_ev": 0.37, "notes_on_hse06": ["Here a carrier lies mainly on the film's atoms beyond the defect's first neighbours at charge 0, in a trap that the film has anyway or that the defect made."]}, {"charges": "+1/−1", "above_valence_edge_in_hse06_ev": 0.92, "below_conduction_edge_in_hse06_ev": 2.57, "above_valence_edge_in_r2scan_ev": 0.3, "notes_on_hse06": ["Here a carrier lies mainly on the film's atoms beyond the defect's first neighbours at charge +1, in a trap that the film has anyway or that the defect made."]}], "states_in_hse06": [{"charge": "+1", "unpaired_electrons": 0, "carriers": "some trapped elsewhere in the film", "lowest_of_the_charges_tried_at_fermi_levels": "below 0.92 eV", "formation_energy_in_hse06_ev": -0.45, "formation_energy_in_r2scan_ev": 0.05, "correction_included_in_hse06_ev": 0.53, "bonds_of_the_added_Cl": "Al at 2.24, Al at 2.51, Al at 2.68 Å", "new_bonds_between_anions": ["N64–N91 at 1.60 Å"], "trapped_pairs": [{"what": "two holes, in a new bond", "mainly_on": [{"atom": "N64", "from_the_added_atom_angstrom": 5.8, "bonds": "N at 1.60, Al at 1.86, Al at 1.88, Al at 2.08 Å"}, {"atom": "N91", "from_the_added_atom_angstrom": 5.0, "bonds": "N at 1.60, Al at 1.84, Al at 1.88, Al at 1.90 Å"}]}], "other_minima": [{"uncorrected_energy_over_this_in_hse06_ev": 0.64, "unpaired_electrons": 2}], "unpaired_electrons_tried_in_either_method": [0, 2], "starts": {"HSE06": 3, "r²SCAN": 14}, "largest_force_ev_per_angstrom": 0.012, "relaxed_positions_of_atoms_that_moved_over_0.15_angstrom": {"Al2": [8.04, 9.68, 8.9], "Al9": [3.97, 4.34, 6.15], "Al11": [4.84, 1.91, 5.17], "Al14": [3.29, 7.14, 6.83], "Al16": [8.36, 5.7, 2.74], "Al18": [10.3, 2.53, 10.25], "Al20": [0.76, 2.33, 7.38], "Al27": [0.45, 3.93, 2.12], "Al30": [8.86, 2.86, 1.8], "Al40": [6.55, 4.23, 4.52], "Al46": [0.87, 5.1, 5.79], "N55": [0.95, 4.69, 3.99], "N61": [4.38, 7.56, 5.33], "N64": [2.98, 4.35, 7.73], "N84": [5.68, 4.94, 6.01], "N91": [2.53, 5.4, 6.61], "N94": [9.21, 0.71, 9.99], "N97": [10.63, 2.39, 1.46], "N107": [9.32, 4.15, 2.97], "Cl109": [8.44, 4.89, 5.54]}}, {"charge": "0", "unpaired_electrons": 1, "carriers": "some trapped elsewhere in the film", "formation_energy_in_hse06_ev": 0.54, "formation_energy_in_r2scan_ev": 0.29, "bonds_of_the_added_Cl": "Al at 2.25, Al at 2.56 Å", "atoms_with_most_spin": [{"atom": "N91", "spin": 0.72, "from_the_added_atom_angstrom": 5.1, "bonds": "Al at 1.82, Al at 1.84, Al at 1.86 Å"}, {"atom": "N64", "spin": 0.14, "from_the_added_atom_angstrom": 5.7, "bonds": "Al at 1.86, Al at 1.86, Al at 1.89, Al at 1.95 Å"}], "other_minima": [{"uncorrected_energy_over_this_in_hse06_ev": 0.11, "unpaired_electrons": 1}], "unpaired_electrons_tried_in_either_method": [1], "starts": {"HSE06": 3, "r²SCAN": 14}, "largest_force_ev_per_angstrom": 0.033, "relaxed_positions_of_atoms_that_moved_over_0.15_angstrom": {"Al16": [8.33, 5.68, 2.76], "Al18": [10.3, 2.52, 10.24], "Al27": [0.44, 3.94, 2.12], "Al30": [8.86, 2.85, 1.81], "Al40": [6.46, 4.24, 4.55], "N55": [0.91, 4.69, 3.94], "N84": [5.56, 4.93, 6.05], "N91": [2.52, 5.79, 6.13], "N94": [9.23, 0.71, 10.01], "N97": [10.64, 2.39, 1.46], "N107": [9.31, 4.14, 2.98], "Cl109": [8.37, 4.84, 5.58]}}, {"charge": "−1", "unpaired_electrons": 0, "lowest_of_the_charges_tried_at_fermi_levels": "above 0.92 eV", "formation_energy_in_hse06_ev": 1.39, "formation_energy_in_r2scan_ev": 0.66, "correction_included_in_hse06_ev": -0.01, "bonds_of_the_added_Cl": "Al at 2.25, Al at 2.55 Å", "unpaired_electrons_tried_in_either_method": [0], "starts": {"HSE06": 1, "r²SCAN": 9}, "largest_force_ev_per_angstrom": 0.023, "relaxed_positions_of_atoms_that_moved_over_0.15_angstrom": {"Al16": [8.32, 5.67, 2.75], "Al18": [10.31, 2.53, 10.24], "Al27": [0.44, 3.94, 2.11], "Al30": [8.86, 2.84, 1.8], "Al40": [6.43, 4.25, 4.55], "N84": [5.54, 4.95, 6.05], "N94": [9.23, 0.7, 10.01], "N97": [10.64, 2.39, 1.46], "N107": [9.28, 4.13, 2.96], "Cl109": [8.36, 4.82, 5.58]}}]}